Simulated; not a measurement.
{"formula": "Rb3Ca2PbF9", "space_group": "P-3m1", "property": "effective masses", "method": {"name": "r²SCAN without spin–orbit coupling or phonons, as the bare bands' conductivity masses, averaged over each edge's carriers at 300 K", "program": "The DFT code and BoltzTraP2 26.3.1"}, "notes": ["A carrier's mass is the harmonic mean over directions.", "The distance to the next band is the least at one k-point, among the states within 0.1 eV of the edge.", "A density-of-states mass gives the effective density of states at 300 K, and can lie under the conductivity mass where a band isn't parabolic.", "Spin–orbit coupling on its heavy atoms can change the masses markedly.", "The remaining notes are on the crystal's structure and ground state.", "Without spin–orbit coupling, the gap in r²SCAN of a halide of Tl or Pb is typically about 10% too narrow.", "With spin–orbit coupling a gap in r²SCAN is usually too narrow, so it needn't be nearer the real one than the gap without."], "caution": "Some of these results are doubtful; see the notes after them.", "structure": {"cell": {"a": 6.437, "c": 7.945}, "sites": [["Rb", "1a", 0, 0, 0], ["Rb", "2d", "1/3", "2/3", 0.3292], ["Ca", "2d", "1/3", "2/3", 0.8446], ["Pb", "1b", 0, 0, 0.5], ["F", "3e", 0.5, 0, 0], ["F", "6i", 0.1728, 0.8272, 0.6798]], "relaxed_in": "r²SCAN", "starting_structure": "a calculated one from the Alexandria database"}, "values": {"electron_mass_mₑ": 1.6, "electron_masses_by_direction_mₑ": {"in the ab plane": 1.4, "along c": 2.3}, "electron_density_of_states_mass_mₑ": 1.6, "effective_density_of_conduction_states_at_300_K_per_cm3": 4.9e+19, "conduction_bottom_at": "A", "distance_to_the_next_conduction_band_eV": 0.36, "hole_mass_mₑ": 19, "hole_masses_by_direction_mₑ": {"in the ab plane": 16, "along c": 39}, "hole_density_of_states_mass_mₑ": 17, "effective_density_of_valence_states_at_300_K_per_cm3": 1.7e+21, "valence_top_at": "H", "distance_to_the_next_valence_band_eV": 1.86}, "ground_state": {"method": "r²SCAN", "program": "dft", "energy_above_hull_meV_per_atom": 28, "magnetic_order": "none"}, "notes_on_the_results": {"on_the_method": {"known_error": "We have no test on bands as narrow as its holes', whose masses depend strongly on the functional, and whose real carriers often hop as small polarons."}}, "run_times": {"this_property": ["r²SCAN single point with band energies, 2 runs (15 atoms, 36 k-points): 15 s (bands at 31 k-points) and 22 s (bands at 35 k-points) on 4 vCPUs (Intel Xeon).", "r²SCAN single point with band energies, 3 runs (15 atoms, 36 k-points): from 30 s (bands at 179 k-points) to 49 s (bands at 320 k-points) on 16 vCPUs (Intel Xeon), summing to 2.0 min.", "BoltzTraP2, band interpolation and Boltzmann transport (15 atoms, 3 bands, 205 irreducible k-points): 3 s on 4 vCPUs (AMD EPYC).", "Together these used 35 vCPU-minutes."]}}